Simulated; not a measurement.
{"material": "amorphous Si₀.₈La₀.₂O₁.₉ on monolayer MoTe₂", "family": "amorphous insulators on monolayer channels", "design": {"channel": "MoTe2", "host": "Si", "guest": "La", "share": 0.2, "nitrogen": 0}, "what": "one periodic stack of amorphous Si₀.₈La₀.₂O₁.₉ and monolayer MoTe₂, with two interfaces", "formula": "La10Mo12H8O99Si40Te24", "method": "A stack is periodic, with one perfect trigonal prismatic sheet of 12 formula units between the two faces of a film of the insulator. The film was melted and quenched alone by the learned potential PET-MAD, with every mass set to 25 u, and four hydrogens on each face, which extra anions balance (two H₂O in an oxide). Restraints kept it within 21 Å, the anions apart, and each hydrogen on an anion near its face. That potential, with D3's dispersion, laid the sheet on the film and set the stack's height. Then r²SCAN+rVV10 relaxed its atoms for up to about eight steps at Γ, and r²SCAN at one other k-point lined up the sheet and the film's middle by the potentials at their atoms. The insulator's edges are medians over 6 cells of the glass alone, which PET-MAD quenched and r²SCAN relaxed. They are from PBE0 with 1/ε∞ of exact exchange, in one snapshot of PET-MAD's zero-point and 300 K vibrations. The sheet is cut from the 2H crystal, as r²SCAN+rVV10 relaxes that. Its edges are the free sheet's in HSE06, each moved as spin–orbit coupling moves r²SCAN's. The code is our DFT code, but for the crystal, the spin–orbit shifts and the glass's ε∞, which are VASP's.", "check_against_measurements": {"summary": "This method failed its check, against 20 barriers for holes by photoemission on MoS₂ and WS₂ of one or more layers. A change of insulator was 1.31 eV off (root mean square), where 0.5 was allowed and predicting no change gives 1.28. The values were 1.0 eV off, and the worst, one each of TiO₂ and ZnO, 2.5 eV. Three changes of channel on silica were 0.95 eV off, against 0.57. Six conduction edges by internal photoemission were from 0.4 eV too low to 1.4 eV too high. These figures are from before hydrogen was tethered to the anions in the melt. The channel's gap, which the barrier for electrons subtracts, is unchecked, as are the density, the permittivity and the bonds.", "properties": {}}, "caveats": ["The barriers rest on the dipoles of the film's faces, which the potential and the assumed amount of hydrogen set, and the standard errors leave that out. The potential feels no long-range field, and nothing keeps a film unpolarised. So a stack's barriers are for the film's middle, between faces whose own can differ by 2 eV. An insulator that is grown on a sheet may meet it quite differently, and its screening of the sheet's gap isn't included.", "A stack has a gap if r²SCAN gives it over 0.3 eV at its one k-point. The others are averaged in, and the mean is unsound if they are the majority.", "By our own rule, a cell is partly crystallised if its cations' strongest Bragg peak is over half a perfect crystal's. Glassy ones have 0.15 to 0.4 of it, and some lie between.", "The hybrid's gaps of these glasses can miss those of real films by about 2 eV either way. Silica's is 9.9 eV against a measured 8.9 (Afanas'ev and Stesmans, 2000).", "The quick quench leaves defects in some films, such as molecules of water, or silicon with under four anions."], "against_photoemission": "This very pair wasn't compared. In the check's SiO₂ on multilayer MoTe₂, the insulator's conduction edge over the channel's valence edge is 0.28 eV below one group's measured value. This design may miss by another amount.", "this_stack": {"electron_barrier_ev": 2.398, "hole_barrier_ev": 4.393, "r2scan_gap_at_one_k_point_ev": 1.524}, "mean_of_all_stacks": {"electron_barrier_ev": 2.299, "hole_barrier_ev": 4.497, "percent_with_a_gap": 100.0}, "partly_crystallised": false, "strongest_bragg_peak_of_the_cations": 0.135, "closest_pair_across_without_hydrogen": {"atoms": "Te–O", "angstrom": 3.26}, "hydrogens_on_no_anion": 0, "oxygens_with_two_or_more_hydrogens": 0, "silicons_with_under_four_anions": 1, "quench_ps": 14.7, "structure_from_learned_potential": {"lattice_angstrom": [[12.271, 0.0, 0.0], [-6.135, 10.627, 0.0], [0.0, 0.0, 28.416]], "sites_fractional": [["Mo", 0.1636, 0.6482, 0.061], ["Te", 0.8298, 0.3146, 0.9977], ["Te", 0.8309, 0.3147, 0.1246], ["Mo", 0.3294, 0.9817, 0.062], ["Te", 0.996, 0.6489, 0.9985], ["Te", 0.9967, 0.6487, 0.1242], ["Mo", 0.1639, 0.1477, 0.0624], ["Te", 0.8292, 0.8152, 0.9978], ["Te", 0.8293, 0.8152, 0.1248], ["Mo", 0.3306, 0.4828, 0.0617], ["Te", 0.9979, 0.148, 0.999], ["Te", 0.9961, 0.149, 0.1239], ["Mo", 0.4968, 0.8152, 0.0616], ["Te", 0.1649, 0.4819, 0.9976], ["Te", 0.1634, 0.4827, 0.1245], ["Mo", 0.4963, 0.3139, 0.0628], ["Te", 0.1633, 0.9823, 0.9984], ["Te", 0.1626, 0.9803, 0.1254], ["Mo", 0.6633, 0.6495, 0.0616], ["Te", 0.3299, 0.3135, 0.9998], ["Te", 0.3304, 0.3165, 0.1255], ["Mo", 0.8292, 0.9813, 0.0614], ["Te", 0.4972, 0.6492, 0.9983], ["Te", 0.4971, 0.6491, 0.1248], ["Mo", 0.6636, 0.1489, 0.0615], ["Te", 0.3307, 0.8159, 0.9984], ["Te", 0.3291, 0.8139, 0.1248], ["Mo", 0.8306, 0.4809, 0.062], ["Te", 0.4959, 0.148, 0.9987], ["Te", 0.497, 0.1478, 0.1254], ["Mo", 0.9961, 0.8162, 0.0614], ["Te", 0.6621, 0.48, 0.0004], ["Te", 0.6639, 0.483, 0.1249], ["Mo", 0.9975, 0.3167, 0.0608], ["Te", 0.6634, 0.982, 0.9983], ["Te", 0.663, 0.9819, 0.1247], ["O", 0.2346, 0.4768, 0.4738], ["O", 0.2497, 0.4203, 0.7656], ["O", 0.4191, 0.5502, 0.4086], ["Si", 0.1003, 0.3178, 0.3705], ["O", 0.5066, 0.8822, 0.4471], ["O", 0.1497, 0.2931, 0.6068], ["O", 0.5146, 0.8561, 0.5389], ["O", 0.6937, 0.8614, 0.4826], ["O", 0.8051, 0.6133, 0.2865], ["O", 0.3651, 0.471, 0.8996], ["La", 0.5867, 0.7391, 0.7713], ["Si", 0.9048, 0.67, 0.5969], ["O", 0.9456, 0.3743, 0.472], ["O", 0.8715, 0.1939, 0.6239], ["La", 0.8762, 0.9313, 0.7174], ["O", 0.6038, 0.3911, 0.2813], ["O", 0.681, 0.5871, 0.7908], ["O", 0.9076, 0.6971, 0.3693], ["Si", 0.9543, 0.9399, 0.5845], ["O", 0.817, 0.4103, 0.3122], ["O", 0.827, 0.5945, 0.6411], ["Si", 0.7805, 0.1122, 0.7688], ["O", 0.8938, 0.3769, 0.686], ["O", 0.0813, 0.4042, 0.4084], ["O", 0.3427, 0.5903, 0.3286], ["O", 0.9067, 0.0489, 0.4577], ["Si", 0.3709, 0.4932, 0.357], ["O", 0.672, 0.1794, 0.6642], ["Si", 0.8257, 0.9704, 0.5036], ["O", 0.1974, 0.8777, 0.6691], ["Si", 0.9333, 0.2775, 0.8524], ["O", 0.1178, 0.6093, 0.4394], ["O", 0.5638, 0.3686, 0.7536], ["Si", 0.835, 0.384, 0.5002], ["O", 0.2582, 0.2525, 0.5326], ["O", 0.8151, 0.0663, 0.5406], ["La", 0.7935, 0.5103, 0.8895], ["Si", 0.7997, 0.0581, 0.598], ["O", 0.3113, 0.3171, 0.6945], ["O", 0.3755, 0.0905, 0.7962], ["Si", 0.7764, 0.6403, 0.3393], ["O", 0.4603, 0.6651, 0.4881], ["O", 0.0656, 0.9962, 0.6805], ["O", 0.6781, 0.1535, 0.7757], ["O", 0.0196, 0.6332, 0.5926], ["O", 0.8264, 0.3211, 0.8623], ["O", 0.3854, 0.7213, 0.7821], ["La", 0.9539, 0.4911, 0.3695], ["Si", 0.5498, 0.4001, 0.3329], ["La", 0.3029, 0.1069, 0.3863], ["O", 0.8651, 0.8171, 0.7833], ["O", 0.2313, 0.4683, 0.6769], ["O", 0.0474, 0.3509, 0.3227], ["La", 0.3276, 0.7038, 0.565], ["Si", 0.3182, 0.4439, 0.7156], ["O", 0.4678, 0.4702, 0.3267], ["O", 0.265, 0.6783, 0.2585], ["O", 0.5032, 0.6486, 0.8466], ["O", 0.7329, 0.7447, 0.3439], ["O", 0.4699, 0.4247, 0.8306], ["O", 0.3208, 0.5301, 0.5892], ["Si", 0.2965, 0.773, 0.763], ["O", 0.2449, 0.3536, 0.3634], ["Si", 0.1788, 0.9826, 0.6995], ["O", 0.8286, 0.6364, 0.5464], ["Si", 0.5469, 0.8193, 0.4898], ["La", 0.6514, 0.5359, 0.6942], ["O", 0.8785, 0.4119, 0.555], ["O", 0.4867, 0.2682, 0.5204], ["O", 0.5196, 0.3147, 0.6657], ["O", 0.9145, 0.1786, 0.8953], ["La", 0.5209, 0.1658, 0.7393], ["O", 0.317, 0.1957, 0.4521], ["O", 0.8718, 0.7345, 0.4559], ["O", 0.7974, 0.453, 0.221], ["O", 0.8969, 0.6517, 0.8358], ["O", 0.624, 0.8651, 0.3], ["O", 0.0785, 0.7152, 0.2353], ["O", 0.6619, 0.3843, 0.8374], ["Si", 0.1019, 0.4775, 0.4661], ["O", 0.6752, 0.508, 0.363], ["Si", 0.3285, 0.8727, 0.6667], ["O", 0.8, 0.9716, 0.3723], ["O", 0.8939, 0.906, 0.5313], ["Si", 0.3835, 0.5272, 0.4641], ["Si", 0.3732, 0.2851, 0.4974], ["O", 0.1057, 0.817, 0.4208], ["Si", 0.5574, 0.1865, 0.5223], ["O", 0.0882, 0.6326, 0.3226], ["Si", 0.3326, 0.597, 0.2713], ["O", 0.3755, 0.8804, 0.7212], ["Si", 0.0225, 0.51, 0.5705], ["Si", 0.9665, 0.7995, 0.4117], ["Si", 0.2446, 0.9641, 0.8018], ["O", 0.5816, 0.1572, 0.5755], ["O", 0.6529, 0.9996, 0.6121], ["O", 0.268, 0.8436, 0.8056], ["O", 0.318, 0.1104, 0.6954], ["O", 0.988, 0.9376, 0.3982], ["La", 0.008, 0.5887, 0.6928], ["O", 0.4664, 0.6527, 0.2456], ["Si", 0.7124, 0.8617, 0.3365], ["O", 0.87, 0.6213, 0.7398], ["O", 0.2973, 0.7503, 0.638], ["Si", 0.5853, 0.0836, 0.6221], ["O", 0.0876, 0.4722, 0.6116], ["O", 0.0278, 0.1669, 0.3812], ["Si", 0.3707, 0.2453, 0.6667], ["O", 0.8389, 0.1443, 0.7136], ["O", 0.0866, 0.0644, 0.5792], ["Si", 0.8424, 0.6774, 0.7876], ["O", 0.6265, 0.5539, 0.9006], ["O", 0.4769, 0.0568, 0.4937], ["O", 0.3808, 0.9858, 0.408], ["O", 0.16, 0.9618, 0.8465], ["Si", 0.0819, 0.3801, 0.2659], ["O", 0.2333, 0.4493, 0.2565], ["O", 0.0416, 0.7171, 0.502], ["O", 0.4451, 0.9994, 0.6426], ["O", 0.0393, 0.4813, 0.25], ["O", 0.4647, 0.5531, 0.7189], ["Si", 0.756, 0.4604, 0.2744], ["Si", 0.4176, 0.9443, 0.4553], ["Si", 0.2013, 0.2065, 0.5844], ["Si", 0.5057, 0.5327, 0.8718], ["O", 0.1122, 0.5422, 0.5238], ["Si", 0.5905, 0.4328, 0.8038], ["O", 0.0666, 0.402, 0.8548], ["Si", 0.8259, 0.2328, 0.6731], ["La", 0.2632, 0.5291, 0.8264], ["O", 0.1664, 0.6573, 0.7441], ["O", 0.2846, 0.8282, 0.4804], ["O", 0.837, 0.5068, 0.4747], ["O", 0.7054, 0.748, 0.7036], ["Si", 0.9296, 0.0325, 0.4035], ["O", 0.473, 0.2684, 0.358], ["Si", 0.2038, 0.4397, 0.6215], ["O", 0.4285, 0.4334, 0.4839], ["O", 0.0046, 0.2444, 0.2413], ["O", 0.7339, 0.9639, 0.7717], ["O", 0.3103, 0.2058, 0.6147], ["O", 0.8572, 0.9688, 0.6158], ["O", 0.9004, 0.1964, 0.8038], ["Si", 0.1174, 0.6319, 0.2679], ["O", 0.6959, 0.2657, 0.4966], ["Si", 0.1434, 0.744, 0.4609], ["Si", 0.889, 0.6483, 0.4957], ["O", 0.1573, 0.9375, 0.7539], ["O", 0.9635, 0.821, 0.6028], ["H", 0.8732, 0.4468, 0.2208], ["H", 0.0221, 0.2324, 0.2091], ["H", 0.5313, 0.7315, 0.26], ["H", 0.9988, 0.7086, 0.2427], ["H", 0.3298, 0.3854, 0.9103], ["H", 0.9129, 0.1035, 0.8848], ["H", 0.0753, 0.8914, 0.8456], ["H", 0.7544, 0.2833, 0.8411]]}, "structure_after_r2scan": {"lattice_angstrom": [[12.271, 0.0, 0.0], [-6.135, 10.627, 0.0], [0.0, 0.0, 28.416]], "sites_fractional": [["Mo", 0.1401, 0.5533, 0.0614], ["Te", 0.8024, 0.2187, 0.9981], ["Te", 0.8035, 0.2189, 0.126], ["Mo", 0.302, 0.883, 0.0618], ["Te", 0.97, 0.5523, 0.9999], ["Te", 0.9718, 0.5528, 0.1241], ["Mo", 0.1381, 0.0533, 0.0614], ["Te", 0.8035, 0.719, 0.9988], ["Te", 0.8042, 0.7192, 0.1263], ["Mo", 0.3039, 0.3848, 0.0617], ["Te", 0.9689, 0.0518, 0.9986], ["Te", 0.9706, 0.0527, 0.1244], ["Mo", 0.4697, 0.7206, 0.0629], ["Te", 0.1374, 0.385, 0.9979], ["Te", 0.1377, 0.3861, 0.1242], ["Mo", 0.4676, 0.2178, 0.0614], ["Te", 0.1368, 0.8857, 0.9982], ["Te", 0.1376, 0.8872, 0.1252], ["Mo", 0.6386, 0.5534, 0.0626], ["Te", 0.303, 0.2195, 0.9975], ["Te", 0.3032, 0.2187, 0.1252], ["Mo", 0.8024, 0.8841, 0.0623], ["Te", 0.4724, 0.5551, 0.0002], ["Te", 0.4702, 0.5523, 0.1256], ["Mo", 0.6382, 0.0531, 0.0623], ["Te", 0.3052, 0.7191, 0.998], ["Te", 0.3025, 0.7185, 0.1262], ["Mo", 0.8018, 0.3829, 0.0625], ["Te", 0.4698, 0.0508, 0.9988], ["Te", 0.469, 0.0515, 0.1248], ["Mo", 0.9703, 0.7214, 0.0623], ["Te", 0.6361, 0.3851, 0.9996], ["Te", 0.6339, 0.3831, 0.1251], ["Mo", 0.9689, 0.2198, 0.0614], ["Te", 0.6366, 0.8857, 0.999], ["Te", 0.6372, 0.8863, 0.126], ["O", 0.2408, 0.4975, 0.4724], ["O", 0.2584, 0.4468, 0.7658], ["O", 0.4253, 0.5743, 0.4077], ["Si", 0.1046, 0.3389, 0.37], ["O", 0.5163, 0.9105, 0.4466], ["O", 0.1548, 0.3171, 0.6071], ["O", 0.5192, 0.8807, 0.5381], ["O", 0.7001, 0.8855, 0.4831], ["O", 0.8184, 0.6247, 0.2849], ["O", 0.3549, 0.4583, 0.8944], ["La", 0.5944, 0.7575, 0.7745], ["Si", 0.9185, 0.6967, 0.5964], ["O", 0.9512, 0.3972, 0.4716], ["O", 0.8791, 0.215, 0.6248], ["La", 0.8939, 0.9547, 0.7219], ["O", 0.6046, 0.4149, 0.2823], ["O", 0.6939, 0.6106, 0.7919], ["O", 0.9146, 0.7241, 0.3676], ["Si", 0.9641, 0.9645, 0.5841], ["O", 0.806, 0.4164, 0.3179], ["O", 0.8424, 0.6232, 0.6413], ["Si", 0.7846, 0.129, 0.7701], ["O", 0.9001, 0.3962, 0.6865], ["O", 0.0842, 0.4235, 0.4083], ["O", 0.3392, 0.6146, 0.3297], ["O", 0.9135, 0.07, 0.4574], ["Si", 0.3731, 0.5193, 0.3562], ["O", 0.6784, 0.1984, 0.6645], ["Si", 0.8334, 0.993, 0.5038], ["O", 0.2065, 0.8992, 0.668], ["Si", 0.9384, 0.297, 0.8547], ["O", 0.1254, 0.6309, 0.439], ["O", 0.5888, 0.3966, 0.7509], ["Si", 0.8424, 0.4086, 0.5006], ["O", 0.2674, 0.2835, 0.5328], ["O", 0.8258, 0.0908, 0.5407], ["La", 0.7951, 0.5265, 0.8918], ["Si", 0.8088, 0.0803, 0.5982], ["O", 0.3189, 0.3385, 0.696], ["O", 0.3796, 0.1178, 0.7948], ["Si", 0.7892, 0.6686, 0.3346], ["O", 0.4656, 0.6902, 0.4868], ["O", 0.0755, 0.0202, 0.6768], ["O", 0.6756, 0.1615, 0.7754], ["O", 0.0325, 0.6594, 0.5912], ["O", 0.8263, 0.3302, 0.8696], ["O", 0.3973, 0.7515, 0.7848], ["La", 0.9479, 0.5023, 0.3732], ["Si", 0.5533, 0.4331, 0.3329], ["La", 0.3111, 0.1343, 0.3864], ["O", 0.8855, 0.8406, 0.7871], ["O", 0.2437, 0.4932, 0.6766], ["O", 0.0488, 0.3676, 0.3222], ["La", 0.3354, 0.7291, 0.566], ["Si", 0.3281, 0.4676, 0.7163], ["O", 0.4697, 0.5004, 0.324], ["O", 0.2561, 0.7027, 0.2618], ["O", 0.4991, 0.6523, 0.8482], ["O", 0.7594, 0.7824, 0.3292], ["O", 0.4801, 0.4365, 0.8262], ["O", 0.3271, 0.5531, 0.5879], ["Si", 0.3078, 0.8008, 0.7641], ["O", 0.2499, 0.3776, 0.3629], ["Si", 0.188, 0.0065, 0.6967], ["O", 0.8395, 0.6606, 0.5463], ["Si", 0.5531, 0.8444, 0.4891], ["La", 0.6629, 0.563, 0.6936], ["O", 0.8871, 0.4361, 0.5552], ["O", 0.4933, 0.2928, 0.5206], ["O", 0.528, 0.343, 0.6638], ["O", 0.9393, 0.2025, 0.8958], ["La", 0.5284, 0.1881, 0.7392], ["O", 0.3212, 0.2195, 0.453], ["O", 0.8817, 0.7589, 0.455], ["O", 0.7885, 0.4451, 0.224], ["O", 0.9052, 0.6661, 0.8373], ["O", 0.6196, 0.889, 0.3035], ["O", 0.0635, 0.7302, 0.2392], ["O", 0.6761, 0.4024, 0.8355], ["Si", 0.1085, 0.4994, 0.466], ["O", 0.679, 0.5464, 0.3609], ["Si", 0.3372, 0.894, 0.667], ["O", 0.8076, 0.9897, 0.3721], ["O", 0.9009, 0.9274, 0.5311], ["Si", 0.3904, 0.5515, 0.4633], ["Si", 0.3808, 0.3114, 0.4975], ["O", 0.1142, 0.8385, 0.4191], ["Si", 0.5644, 0.2115, 0.5228], ["O", 0.0781, 0.6443, 0.3258], ["Si", 0.3291, 0.6256, 0.2723], ["O", 0.3858, 0.9067, 0.7215], ["Si", 0.0316, 0.5336, 0.5706], ["Si", 0.976, 0.8233, 0.4107], ["Si", 0.2488, 0.9912, 0.7999], ["O", 0.59, 0.1821, 0.5758], ["O", 0.6609, 0.0217, 0.6109], ["O", 0.2746, 0.8723, 0.8049], ["O", 0.3285, 0.1331, 0.6929], ["O", 0.0, 0.963, 0.3978], ["La", 0.0178, 0.609, 0.6944], ["O", 0.4626, 0.6877, 0.2465], ["Si", 0.7208, 0.8879, 0.3336], ["O", 0.8829, 0.6447, 0.7408], ["O", 0.3059, 0.7688, 0.6399], ["Si", 0.5932, 0.1051, 0.6216], ["O", 0.0959, 0.4965, 0.612], ["O", 0.0335, 0.1882, 0.3807], ["Si", 0.3794, 0.2708, 0.6661], ["O", 0.8444, 0.1632, 0.7149], ["O", 0.0939, 0.0911, 0.5767], ["Si", 0.8554, 0.6978, 0.7896], ["O", 0.6188, 0.5525, 0.9012], ["O", 0.4839, 0.0815, 0.4944], ["O", 0.3907, 0.0164, 0.4084], ["O", 0.1613, 0.9886, 0.8435], ["Si", 0.0832, 0.4021, 0.2657], ["O", 0.2346, 0.4777, 0.2567], ["O", 0.0519, 0.7415, 0.5011], ["O", 0.4517, 0.0179, 0.6406], ["O", 0.0344, 0.4994, 0.2517], ["O", 0.4752, 0.5764, 0.7188], ["Si", 0.7548, 0.4676, 0.2765], ["Si", 0.4263, 0.9711, 0.4553], ["Si", 0.2079, 0.2326, 0.584], ["Si", 0.5007, 0.5321, 0.8705], ["O", 0.1197, 0.5624, 0.5234], ["Si", 0.6075, 0.4545, 0.8023], ["O", 0.0674, 0.427, 0.8544], ["Si", 0.8325, 0.2518, 0.6742], ["La", 0.2658, 0.5519, 0.8278], ["O", 0.1799, 0.6837, 0.7443], ["O", 0.2933, 0.852, 0.4787], ["O", 0.8464, 0.5317, 0.4741], ["O", 0.7206, 0.774, 0.7078], ["Si", 0.9369, 0.0537, 0.4033], ["O", 0.4791, 0.3059, 0.3612], ["Si", 0.2121, 0.4641, 0.6216], ["O", 0.4381, 0.4594, 0.4828], ["O", 0.0107, 0.2675, 0.2401], ["O", 0.7456, 0.9824, 0.7739], ["O", 0.3169, 0.2323, 0.6143], ["O", 0.8652, 0.9899, 0.6155], ["O", 0.9013, 0.2177, 0.8055], ["Si", 0.1071, 0.6489, 0.2706], ["O", 0.7027, 0.2914, 0.4967], ["Si", 0.1522, 0.7669, 0.4596], ["Si", 0.8991, 0.6737, 0.4953], ["O", 0.1632, 0.9636, 0.7514], ["O", 0.9792, 0.8478, 0.6009], ["H", 0.8697, 0.4499, 0.2221], ["H", 0.0229, 0.2617, 0.2069], ["H", 0.5271, 0.7651, 0.2619], ["H", 0.9794, 0.7144, 0.2455], ["H", 0.3172, 0.3685, 0.8985], ["H", 0.9301, 0.1249, 0.8842], ["H", 0.0734, 0.9266, 0.8397], ["H", 0.7564, 0.3014, 0.8476]]}, "definitions": "The barrier for holes is the channel's valence edge less the insulator's, and that for electrons is the insulator's conduction edge less the channel's. By our own rule, the glass's valence edge passes over one filled level for every 20 anions, which in oxides usually puts it 0.2 to 0.7 eV under the highest, and with nitrogen can put it further. Its conduction edge passes over up to as many empty levels that are spread over fewer than ten atoms.", "run_times": ["r²SCAN and HSE06 on the channel in our DFT code, 2 runs (3 to 12 atoms): 17 to 235 s each on 16 vCPUs (AMD EPYC, Intel Xeon).", "melt, quench and vibrations of the glass with PET-MAD, 6 runs (116 atoms): 2,178 to 2,872 s each on 4 vCPUs (AMD EPYC).", "r²SCAN relaxation of the glass in our DFT code, 6 runs (116 atoms): 149 to 492 s each on 16 vCPUs (AMD EPYC).", "levels of the glass in our DFT code, once with HSE06 and twice with dielectric-dependent PBE0, 6 runs (116 atoms): 288 to 485 s each on 16 vCPUs (AMD EPYC, Intel Xeon).", "melt and quench of the film with PET-MAD, 16 runs (157 atoms): 2,256 to 3,420 s each on 4 vCPUs (AMD EPYC).", "relaxation of the sheet on the film with PET-MAD and D3, 16 runs (193 atoms): 603 to 2,028 s each on 4 vCPUs (AMD EPYC).", "r²SCAN+rVV10 relaxation of the stack in our DFT code, 16 runs (193 atoms): 109 to 345 s each on 16 vCPUs (AMD EPYC, Intel Xeon)."]}